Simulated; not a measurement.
{"formula": "TaNbMo3", "space_group": "C2/m", "property": "Bader charges", "method": {"name": "r²SCAN, with Bader's analysis of the density", "program": "our DFT code", "known_error": "In our tests on over 100 crystals, our DFT code's and VASP's mean charges of an element differed by 0.01 e in the median, and by about 0.3 e at most, in perchlorates, where our DFT code's match a calculation with all the electrons."}, "notes": ["Sites are numbered by element in the order of the structure's list, and are given only where an element's atoms differ by 0.05 e or more.", "A Bader charge is not an oxidation state: in a salt it's usually smaller, and in an alloy it also counts how the atoms share the space.", "Our own script averages the atoms' charges, and gives any maximum of the density on a bond between two like atoms of a non-metal or metalloid to those atoms.", "Electrons between the atoms, as in an electride, count as an atom's unless the density has a maximum there.", "The values leave out spin–orbit coupling."], "structure": {"cell": {"a": 9.577, "b": 4.54, "c": 7.863, "beta": 105.91}, "sites": [["Ta", "4i", 0.0532, 0, 0.3502], ["Nb", "4i", 0.4467, 0, 0.1479], ["Mo", "4i", 0.149, 0, 0.0486], ["Mo", "4i", 0.2502, 0, 0.7484], ["Mo", "4i", 0.3515, 0, 0.4494]], "relaxed_in": "r²SCAN", "starting_structure": "a calculated one from the Alexandria database"}, "values": {"mean_charges_e": {"Ta": 0.4, "Nb": 0.47, "Mo": -0.29}, "charges_of_unlike_sites_e": {"Mo1": -0.34, "Mo2": -0.21, "Mo3": -0.32}, "mean_basin_volumes_Å3": {"Ta": 15.9, "Nb": 15.0, "Mo": 17.1}}, "ground_state": {"method": "r²SCAN", "program": "our DFT code", "energy_above_hull_meV_per_atom": 59, "magnetic_order": "none"}, "run_times": {"this_property": ["Our DFT code, r²SCAN single point with Bader charges (10 atoms, 576 k-points): 18 s on 16 vCPUs (AMD EPYC)."]}}